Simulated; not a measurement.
{"formula": "TaF5", "space_group": "Pnma", "property": "effective masses", "method": {"name": "r²SCAN+rVV10 without spin–orbit coupling or phonons, as the bare bands' conductivity masses, averaged over each edge's carriers at 300 K", "program": "The DFT code and BoltzTraP2 26.3.1"}, "notes": ["A carrier's mass is the harmonic mean over directions.", "The distance to the next band is the least at one k-point, among the states within 0.1 eV of the edge.", "Spin–orbit coupling on its heavy atoms can change the masses markedly.", "Values are capped at 50 mₑ. A heavier mass is only rough, and the interpolation's noise can make it far too light.", "The remaining notes are on the crystal's structure and ground state.", "The gap of a halide in r²SCAN+rVV10 is typically 25 to 35% too narrow, by our tests."], "caution": "Some of these results are doubtful; see the notes after them.", "values": {"electron_mass_mₑ": 5.0, "electron_masses_by_direction_mₑ": {"along a": 2.3, "along c": 6.4, "along b": "over 50"}, "electron_density_of_states_mass_mₑ": 9.8, "effective_density_of_conduction_states_at_300_K_per_cm3": 7.7e+20, "conduction_bottom_at": "Γ", "distance_to_the_next_conduction_band_eV": 0.0, "hole_mass_mₑ": 10, "hole_masses_by_direction_mₑ": {"along b": 4.1, "along a": 28, "along c": 44}, "hole_density_of_states_mass_mₑ": 13, "effective_density_of_valence_states_at_300_K_per_cm3": 1.2e+21, "valence_top_at": "Γ", "distance_to_the_next_valence_band_eV": 0.0}, "structure": {"cell": {"a": 5.331, "b": 8.671, "c": 8.018}, "sites": [["Ta", "4c", 0.2348, 0.25, 0.06], ["F", "4c", 0.0502, 0.25, 0.5305], ["F", "4c", 0.0564, 0.25, 0.8659], ["F", "4c", 0.425, 0.25, 0.2898], ["F", "8d", 0.2244, 0.0383, 0.1026]], "relaxed_in": "r²SCAN+rVV10", "starting_structure": "a guess, made by putting other elements into another crystal's structure, and relaxing or resizing it with learned potentials"}, "ground_state": {"method": "r²SCAN+rVV10", "program": "dft", "energy_above_hull_meV_per_atom": 28, "magnetic_order": "none"}, "notes_on_the_results": {"notes": ["Electrons, whose edge lies at Γ: 2.27 mₑ along a, 6.42 along c and 4100 along b, with a harmonic mean of 5.03. Their density-of-states mass, with all bands and valleys, is 9.78 mₑ. Two bands meet at the edge, to within 5 meV.", "The remaining notes are on the crystal's structure and ground state.", "The crystal lies 28 meV per atom above another structure of this formula, a measured one (COD 1528377) in space group C2/m."], "on_the_method": {"known_error": "We have no test on bands as narrow as its electrons' and holes', whose masses depend strongly on the functional, and whose real carriers often hop as small polarons."}}, "run_times": {"this_property": ["r²SCAN+rVV10 single point with band energies, 5 runs (24 atoms, 24 k-points): from 9 s (bands at 20 k-points) to 34 s (bands at 320 k-points) on 16 vCPUs (AMD EPYC), summing to 93 s.", "r²SCAN+rVV10 single point with band energies (24 atoms, 24 k-points, bands at 2 k-points): 9 s on 4 vCPUs (AMD EPYC).", "BoltzTraP2, band interpolation and Boltzmann transport (24 atoms, 17 bands, 223 irreducible k-points): 4 s on 4 vCPUs (AMD EPYC).", "Together these used 26 vCPU-minutes."]}}